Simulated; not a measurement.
{"material": "amorphous Ge₃₈As₂₁Se₄₁", "nominal_atomic_percent": {"As": 21.0, "Ge": 38.0, "Se": 41.0}, "how_its_cells_were_made": "A learned potential (a NEP) cooled 6 melts of about 100 atoms (starting temperature 1200 K) at 0.7 K/ps, under 0.3 GPa, and another, PET-MAD, annealed them. VASP, in r²SCAN+rVV10 without spin, then relaxed each glass's atoms and volume at 0 K. The melts were cooled under a load, which was chosen to bring six trial glasses near their measured densities. So fast a quench leaves more disorder than a real glass has, and the composition may really crystallise or unmix.", "cell": "Number 3 of 6. One cell's values scatter about the glass's.", "atoms_in_the_cell": {"As": 20, "Ge": 37, "Se": 40}, "structure": {"method": "A learned potential's quench, last relaxed in r²SCAN+rVV10 by our DFT code.", "cubic_cell_side_angstrom": 13.728, "positions_angstrom": {"As": [[6.88, 11.76, 7.37], [11.23, 10.6, 7.77], [3.97, 10.38, 10.13], [1.09, 10.25, 1.93], [12.11, 5.18, 12.91], [2.85, 8.15, 12.94], [1.96, 10.42, 13.37], [1.42, 7.91, 2.68], [12.98, 3.5, 5.49], [13.03, 11.07, 6.1], [1.45, 0.81, 6.51], [10.45, 5.97, 11.18], [8.59, 0.56, 3.09], [2.82, 5.19, 6.91], [11.55, 13.0, 5.46], [1.49, 6.62, 0.6], [4.69, 11.86, 6.21], [4.84, 4.07, 7.59], [13.46, 12.64, 9.73], [13.11, 7.41, 13.26]], "Ge": [[6.8, 5.7, 7.25], [9.85, 11.46, 0.61], [8.51, 5.4, 12.64], [0.87, 12.36, 7.56], [7.66, 1.68, 11.97], [3.73, 7.45, 7.3], [10.59, 4.3, 8.89], [3.88, 0.47, 6.69], [4.25, 2.46, 0.0], [8.35, 1.51, 9.61], [12.49, 1.14, 9.74], [10.85, 5.42, 1.35], [9.95, 5.22, 5.72], [6.26, 4.67, 2.54], [10.04, 11.33, 4.42], [12.85, 11.9, 1.2], [7.63, 11.44, 13.23], [12.56, 6.32, 8.13], [4.21, 3.35, 3.58], [3.03, 11.0, 7.87], [4.77, 8.08, 9.49], [2.84, 10.85, 3.74], [0.87, 0.97, 12.47], [6.04, 5.2, 12.21], [0.96, 7.71, 11.41], [6.38, 10.75, 9.56], [2.38, 1.84, 2.35], [6.76, 0.35, 8.11], [12.11, 8.59, 9.12], [4.92, 6.6, 3.79], [5.01, 2.47, 5.77], [6.79, 0.01, 13.59], [12.73, 13.62, 3.32], [12.16, 5.73, 4.76], [0.26, 4.13, 10.85], [12.49, 2.44, 3.34], [4.15, 11.4, 0.27]], "Se": [[8.76, 6.57, 0.99], [1.39, 6.05, 9.74], [7.74, 4.9, 5.08], [2.11, 9.06, 6.79], [10.67, 10.1, 2.43], [2.07, 3.04, 12.54], [10.78, 3.02, 6.41], [2.89, 5.32, 4.44], [0.15, 2.81, 8.78], [8.1, 11.78, 10.9], [12.17, 6.87, 2.7], [0.56, 3.52, 2.24], [5.61, 2.91, 11.47], [12.31, 1.56, 12.08], [7.87, 12.09, 3.75], [1.13, 13.5, 0.71], [4.71, 5.03, 0.5], [7.09, 8.45, 9.42], [9.92, 9.53, 6.01], [4.57, 0.7, 8.97], [9.12, 3.14, 13.14], [7.2, 1.53, 6.04], [10.02, 0.07, 1.17], [11.52, 11.34, 12.72], [9.91, 6.5, 7.77], [4.62, 13.35, 12.62], [6.55, 1.26, 1.93], [4.37, 12.21, 2.47], [10.63, 8.35, 11.1], [5.96, 9.82, 13.53], [10.37, 3.42, 2.6], [5.66, 7.67, 5.85], [4.38, 6.05, 10.73], [13.3, 7.34, 6.01], [1.44, 0.07, 4.15], [8.12, 3.82, 9.13], [3.79, 8.51, 2.66], [0.28, 9.63, 10.23], [10.37, 0.52, 8.84], [1.79, 13.4, 10.69]]}}, "density": {"method": "The volume that VASP's r²SCAN+rVV10 gave after the learned potential's quench.", "known_error": "It was about 4% under the measured density in 32 chalcogenide glasses and films.", "g_per_cm3": 4.71}, "thermal_conductivity": {"method": "Calculated by the harmonic theory of Allen and Feldman, in r²SCAN+rVV10 without spin, by our plane-wave PAW DFT code. That relaxed the cell's atoms again at its volume, to 0.003 eV/Å, and found its force constants by perturbation theory, at 300 eV and Γ. They were interpolated to 4×4×4 wavevectors, with the long-ranged forces of the Born charges. A mode's diffusivity sums its couplings to the others by the heat flux, and we gave that sum's delta function a Gaussian's standard deviation of 0.46 meV, which is four spacings of the lower half of the modes. The modes have Bose–Einstein statistics, and the structure is frozen at every temperature. Anharmonicity, the long free paths of sound waves, any electrons' heat and a film's interfaces are left out.", "known_error": "It usually reads low, and it failed its check on changes. For about 35 chalcogenide glasses and films at room temperature, it gave a median of about 0.75 of the measured value, and 0.6 to 1.15 for eight in ten. Most bulk selenides read about 0.7, as did Ge₂Sb₂Te₅, the best-measured film, while one laboratory's films and two Te-rich glasses mostly read high. It followed the changes among bulk Ge–Ga–Se glasses, but among like tellurides it did worse than assuming none. Other temperatures are unchecked, and many such glasses soften or crystallise below 600 K.", "at_300_k_w_per_m_k": 0.192, "along_x_y_and_z_at_300_k_w_per_m_k": [0.193, 0.189, 0.194], "by_temperature_w_per_m_k": {"100 K": 0.17, "150 K": 0.182, "200 K": 0.188, "250 K": 0.191, "300 K": 0.192, "400 K": 0.194, "500 K": 0.195, "600 K": 0.195}}, "dielectric_response": {"method": "Perturbation theory in r²SCAN+rVV10 by our DFT code, on one shifted k-point, with the ions' part from the harmonic modes at Γ. One soft mode can dominate that part in a cell.", "known_error": "These weren't checked against measurements, and defect levels in a quenched cell's gap can inflate them. In 99 chalcogenide cells the electronic constant was a median 6% above that of a method in VASP, and the static one 9%. In this cell, the program warned that the k-points may be too few for this response.", "electronic_dielectric_constant": 11.9, "static_dielectric_constant": 17.5, "mean_born_charges_e": {"As": -0.05, "Ge": 1.98, "Se": -1.8}}, "run_times": ["r²SCAN+rVV10 relaxation, perturbation theory with a field and Allen–Feldman sums in our DFT code (97 atoms): 729 s on 16 vCPUs (AMD EPYC)."]}